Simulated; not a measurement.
{"material": "amorphous Si₄₁Y₃₃Al₂₆ oxide", "family": "silicate glasses and oxynitrides", "design": {"base": "Si", "second": "Al", "second_percent": 26, "third": "Y", "third_percent": 33, "fourth": null, "fourth_percent": 0, "nitrogen": 0}, "nominal_atomic_percent": {"Al": 9.61, "O": 63.03, "Si": 15.16, "Y": 12.2}, "method": "One cell of this glass, which learned potentials quenched from the melt and DFT then relaxed. One cell's values scatter about the glass's. Springs kept the hot anions from pairing. So fast a quench leaves more disorder than a real glass has, and the composition may really crystallise or unmix. VASP then calculated the cells in r²SCAN+rVV10 at one k-point, without spin. A cell counts as relaxed if no force is over 0.15 eV/Å. A learned potential proposes how the ions follow a strain or a field, and directions in which it slides are pinned. That can leave one cell's modulus a fifth too high. The moduli are Voigt's averages, an upper bound. Neighbours are counted within 1.32 times the cation's usual distance to its three nearest anions, and their means are over the cations. The mean bond length averages each kind of bond's median. The formation energy is from the elements' crystals and molecules, whose runs had their own cutoff and k-meshes, with no correction. The electrons' responses are plain r²SCAN's. The spectrum is of independent electrons on a finer mesh, with the empty bands raised by HSE06's shift. Tauc's line is fitted where α is 30,000 to 200,000 per cm, and no gap is given where it ends well below the cells' lowest transitions. The index is at 633 nm, from ε∞ in a finite field, with that spectrum's dispersion.", "check_against_measurements": {"summary": "Against measurements on dense films and bulk glasses of oxides and oxynitrides, this method's mean error, and its root-mean-square error in a change, were: density 1% low and 5% (45 cases); Young's modulus 18% low and 21% (29 cases); index 1% high and 3% (34 cases); dielectric constant κ 3% low and 37% (76 cases); Tauc gap 13% low and 23% (31 cases, and 1 with no value). Over amorphous materials of all sorts, they were 1% high and 2% for 50 bond lengths, and 1% high and 13% for 53 coordination numbers. No formation energy or thermal conductivity was compared.", "properties": {"density": {"bar": "met", "least_change_taken_as_resolved": "12%"}, "Young's modulus": {"bar": "missed, with an error in a change of 21% (23% among films), against a bar of 11% and 64% for predicting no change", "least_change_taken_as_resolved": "26%"}, "refractive index": {"bar": "missed, with an error in a change of 4.1% among films, against a bar of 3.5% and 19% for predicting no change", "least_change_taken_as_resolved": "7%"}, "dielectric constant κ": {"bar": "missed, with an error in a change of 37% (45% among films), against a bar of 15% and 90% for predicting no change", "least_change_taken_as_resolved": "57%"}, "Tauc gap": {"bar": "missed, with an error in a change of 23%, against a bar of 9% and 39% for predicting no change", "least_change_taken_as_resolved": "26%"}, "mean bond length": {"bar": "missed, with an error in a change of 2.7% among films, against a bar of 2% and 22% for predicting no change", "least_change_taken_as_resolved": "4%"}, "mean coordination number": {"bar": "missed, with an error in a change of 13% (15% among films), against a bar of 10% and 69% for predicting no change", "least_change_taken_as_resolved": "17%"}}}, "atoms_in_the_cell": {"Al": 10, "O": 63, "Si": 15, "Y": 12}, "density_g_per_cm3": 3.638, "youngs_modulus_gpa": 91.03, "mean_coordination": 4.892, "mean_bond_length_angstrom": 1.967, "formation_energy_ev_per_atom": -3.322, "static_dielectric_constant": 9.992, "refractive_index": 1.724, "tauc_gap_ev": 6.321, "bulk_modulus_gpa": 78.612, "shear_modulus_gpa": 34.824, "electronic_dielectric_constant": 2.922, "hse06_gap_between_levels_at_gamma_ev": 5.684, "failures": [], "structure_from_the_learned_potential": {"cubic_cell_side_angstrom": 10.845, "positions_angstrom": {"Al": [[5.68, 5.14, 4.251], [10.647, 5.871, 10.435], [5.549, 8.086, 4.87], [10.466, 8.599, 5.419], [3.759, 1.903, 4.031], [1.239, 6.722, 3.818], [3.939, 4.404, 1.773], [5.613, 8.208, 9.807], [9.0, 9.904, 0.885], [5.36, 7.195, 1.829]], "O": [[4.179, 7.633, 8.986], [3.918, 6.463, 0.657], [2.028, 1.275, 0.01], [8.583, 4.152, 2.307], [1.318, 6.676, 10.714], [5.549, 4.609, 8.19], [10.735, 5.752, 3.415], [9.525, 1.249, 3.315], [9.763, 1.403, 6.93], [2.253, 5.519, 4.632], [8.634, 9.918, 7.525], [6.454, 2.088, 10.038], [8.689, 8.519, 10.786], [7.207, 6.997, 1.911], [2.22, 4.953, 1.681], [9.246, 6.162, 0.666], [0.483, 2.336, 1.856], [8.735, 1.069, 9.226], [7.663, 4.383, 10.57], [4.142, 0.182, 3.65], [4.549, 0.821, 0.197], [2.97, 10.438, 9.147], [9.729, 5.629, 6.261], [2.46, 3.783, 6.657], [10.393, 4.167, 0.015], [4.559, 4.68, 5.509], [9.117, 9.345, 2.492], [5.377, 2.043, 4.846], [4.983, 8.375, 3.167], [8.799, 2.343, 0.586], [2.074, 4.188, 9.275], [1.156, 8.24, 4.679], [1.862, 10.461, 6.774], [9.772, 10.17, 5.036], [2.072, 7.425, 2.393], [3.539, 3.154, 2.874], [5.551, 8.635, 0.652], [3.083, 9.855, 1.098], [7.178, 10.4, 3.882], [0.004, 3.749, 7.748], [2.105, 2.052, 4.653], [0.933, 10.845, 3.188], [7.066, 1.122, 6.973], [6.665, 8.968, 6.017], [10.768, 7.956, 7.026], [4.098, 1.054, 7.21], [6.434, 6.62, 4.729], [7.558, 0.073, 0.6], [4.131, 8.815, 5.678], [6.053, 1.993, 1.82], [8.244, 3.783, 7.153], [5.069, 5.489, 2.639], [7.094, 4.114, 4.53], [6.395, 9.167, 8.599], [8.933, 8.019, 4.614], [10.31, 3.32, 5.141], [4.549, 3.667, 0.263], [2.981, 6.234, 7.124], [8.159, 7.336, 7.522], [6.825, 6.871, 10.137], [9.924, 6.128, 8.86], [1.644, 1.816, 8.187], [10.367, 0.177, 0.836]], "Si": [[5.336, 2.259, 0.376], [7.974, 7.18, 0.472], [9.739, 6.8, 7.417], [2.681, 0.581, 7.798], [7.438, 8.837, 7.441], [9.757, 3.936, 6.53], [3.069, 5.119, 5.971], [8.867, 4.077, 0.713], [1.585, 3.451, 7.959], [2.326, 6.476, 1.103], [7.823, 1.394, 10.53], [8.618, 9.591, 3.981], [3.067, 0.108, 10.771], [8.519, 0.704, 7.597], [10.754, 0.879, 2.303]], "Y": [[5.592, 10.379, 1.965], [8.571, 5.951, 3.704], [5.413, 0.03, 5.762], [7.64, 2.363, 3.289], [6.109, 3.167, 6.583], [0.193, 2.068, 10.448], [7.501, 5.27, 8.731], [2.849, 8.406, 7.369], [3.872, 5.448, 9.267], [2.607, 9.484, 3.245], [0.283, 1.064, 5.325], [1.217, 3.717, 3.387]]}}, "structure_relaxed_by_dft": {"cubic_cell_side_angstrom": 10.808, "positions_angstrom": {"Al": [[5.663, 5.105, 4.236], [10.624, 5.839, 10.392], [5.525, 8.048, 4.865], [10.432, 8.576, 5.417], [3.749, 1.911, 3.994], [1.236, 6.71, 3.811], [3.916, 4.405, 1.741], [5.594, 8.189, 9.775], [8.971, 9.852, 0.872], [5.347, 7.17, 1.829]], "O": [[4.159, 7.619, 8.952], [3.913, 6.454, 0.662], [2.022, 1.268, 0.016], [8.581, 4.125, 2.331], [1.31, 6.694, 10.662], [5.516, 4.585, 8.167], [10.7, 5.742, 3.396], [9.488, 1.212, 3.297], [9.728, 1.434, 6.887], [2.245, 5.504, 4.612], [8.633, 9.88, 7.501], [6.439, 2.083, 9.968], [8.676, 8.465, 10.733], [7.183, 6.954, 1.911], [2.196, 4.951, 1.65], [9.216, 6.113, 0.659], [0.478, 2.318, 1.847], [8.732, 1.075, 9.186], [7.614, 4.367, 10.568], [4.135, 0.193, 3.632], [4.541, 0.828, 0.174], [2.96, 10.397, 9.113], [9.675, 5.6, 6.232], [2.453, 3.76, 6.643], [10.368, 4.142, 0.018], [4.541, 4.657, 5.49], [9.052, 9.296, 2.481], [5.362, 2.046, 4.811], [4.963, 8.345, 3.166], [8.772, 2.337, 0.586], [2.043, 4.19, 9.26], [1.163, 8.216, 4.688], [1.849, 10.435, 6.744], [9.744, 10.143, 5.028], [2.062, 7.416, 2.39], [3.522, 3.147, 2.83], [5.55, 8.606, 0.657], [3.099, 9.812, 1.103], [7.147, 10.399, 3.881], [10.801, 3.734, 7.715], [2.107, 2.07, 4.635], [0.945, 10.795, 3.182], [7.044, 1.1, 6.942], [6.644, 8.937, 5.996], [10.74, 7.921, 7.02], [4.088, 1.082, 7.186], [6.407, 6.587, 4.72], [7.534, 0.061, 0.581], [4.104, 8.785, 5.658], [6.042, 2.009, 1.793], [8.199, 3.75, 7.135], [5.045, 5.467, 2.631], [7.079, 4.092, 4.525], [6.381, 9.155, 8.579], [8.902, 7.996, 4.618], [10.26, 3.316, 5.092], [4.525, 3.673, 0.229], [2.96, 6.211, 7.104], [8.122, 7.308, 7.502], [6.787, 6.837, 10.099], [9.887, 6.082, 8.829], [1.632, 1.811, 8.175], [10.339, 0.154, 0.827]], "Si": [[5.324, 2.269, 0.349], [7.943, 7.139, 0.471], [9.698, 6.767, 7.396], [2.677, 0.589, 7.773], [7.419, 8.814, 7.42], [9.706, 3.896, 6.498], [3.054, 5.096, 5.95], [8.843, 4.076, 0.733], [1.569, 3.445, 7.941], [2.317, 6.482, 1.092], [7.803, 1.391, 10.486], [8.581, 9.568, 3.977], [3.062, 0.101, 10.736], [8.502, 0.706, 7.565], [10.723, 0.858, 2.291]], "Y": [[5.574, 10.355, 1.951], [8.548, 5.903, 3.741], [5.392, 0.034, 5.723], [7.615, 2.334, 3.301], [6.066, 3.134, 6.586], [0.184, 2.055, 10.394], [7.466, 5.23, 8.712], [2.808, 8.374, 7.351], [3.861, 5.435, 9.24], [2.624, 9.445, 3.263], [0.306, 1.069, 5.301], [1.189, 3.718, 3.353]]}}, "run_times": ["melt and quench on the learned potential PET-MAD-S 1.6 (with VASP's single points, to correct its pressure), 6 runs (100 to 103 atoms): 7,217 to 8,340 s each on 4 vCPUs (AMD EPYC).", "r²SCAN+rVV10 relaxation in VASP, 6 runs (100 to 103 atoms): 259 to 650 s each on 16 vCPUs (AMD EPYC, Intel Xeon).", "r²SCAN response to a field in VASP, 4 runs (100 to 103 atoms): 916 to 1,580 s each on 16 vCPUs (AMD EPYC, Intel Xeon).", "r²SCAN+rVV10 force constants in VASP, 4 runs (100 to 103 atoms): 568 to 1,037 s each on 16 vCPUs (AMD EPYC).", "r²SCAN+rVV10 elastic constants in VASP, 6 runs (100 to 103 atoms): 565 to 1,506 s each on 16 vCPUs (AMD EPYC, Intel Xeon).", "HSE06 levels in VASP, 4 runs (100 to 103 atoms): 192 to 232 s each on 16 vCPUs (AMD EPYC, Intel Xeon).", "r²SCAN optical spectrum in VASP, 4 runs (100 to 103 atoms): 466 to 708 s each on 16 vCPUs (AMD EPYC, Intel Xeon)."]}